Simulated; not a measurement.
{"material": "amorphous Al₀.₈Er₀.₂O₁.₅ on monolayer WSe₂", "family": "amorphous insulators on monolayer channels", "design": {"channel": "WSe2", "host": "Al", "guest": "Er", "share": 0.2, "nitrogen": 0}, "what": "one periodic stack of amorphous Al₀.₈Er₀.₂O₁.₅ and monolayer WSe₂, with two interfaces", "formula": "Al45Er11W12H8O88Se24", "method": "A stack is periodic, with one perfect trigonal prismatic sheet of 12 formula units between the two faces of a film of the insulator. The film was melted and quenched alone by the learned potential PET-MAD, with every mass set to 25 u, and four hydrogens on each face, which extra anions balance (two H₂O in an oxide). Restraints kept it within 21 Å, the anions apart, and each hydrogen on an anion near its face. That potential, with D3's dispersion, laid the sheet on the film and set the stack's height. Then r²SCAN+rVV10 relaxed its atoms for up to about eight steps at Γ, and r²SCAN at one other k-point lined up the sheet and the film's middle by the potentials at their atoms. The insulator's edges are medians over 6 cells of the glass alone, which PET-MAD quenched and r²SCAN relaxed. They are from PBE0 with 1/ε∞ of exact exchange, in one snapshot of PET-MAD's zero-point and 300 K vibrations. The sheet is cut from the 2H crystal, as r²SCAN+rVV10 relaxes that. Its edges are the free sheet's in HSE06, each moved as spin–orbit coupling moves r²SCAN's. The code is our DFT code, but for the crystal, the spin–orbit shifts and the glass's ε∞, which are VASP's.", "check_against_measurements": {"summary": "This method failed its check, against 20 barriers for holes by photoemission on MoS₂ and WS₂ of one or more layers. A change of insulator was 1.31 eV off (root mean square), where 0.5 was allowed and predicting no change gives 1.28. The values were 1.0 eV off, and the worst, one each of TiO₂ and ZnO, 2.5 eV. Three changes of channel on silica were 0.95 eV off, against 0.57. Six conduction edges by internal photoemission were from 0.4 eV too low to 1.4 eV too high. These figures are from before hydrogen was tethered to the anions in the melt. The channel's gap, which the barrier for electrons subtracts, is unchecked, as are the density, the permittivity and the bonds.", "properties": {}}, "known_limit": "Where our DFT code holds a lanthanide's 4f shell in the core, it uses pslibrary's PAW files with an added f projector. That projector was set by agreement with VASP, so a repeat in VASP isn't wholly independent.", "caveats": ["The barriers rest on the dipoles of the film's faces, which the potential and the assumed amount of hydrogen set, and the standard errors leave that out. The potential feels no long-range field, and nothing keeps a film unpolarised. So a stack's barriers are for the film's middle, between faces whose own can differ by 2 eV. An insulator that is grown on a sheet may meet it quite differently, and its screening of the sheet's gap isn't included.", "A stack has a gap if r²SCAN gives it over 0.3 eV at its one k-point. The others are averaged in, and the mean is unsound if they are the majority.", "The learned potential treated Er as Y. DFT has Er with its 4f shell in the core, so the edges leave out any 4f levels.", "By our own rule, a cell is partly crystallised if its cations' strongest Bragg peak is over half a perfect crystal's. Glassy ones have 0.15 to 0.4 of it, and some lie between.", "The hybrid's gaps of these glasses can miss those of real films by about 2 eV either way. Silica's is 9.9 eV against a measured 8.9 (Afanas'ev and Stesmans, 2000).", "The quick quench leaves defects in some films, such as molecules of water, or silicon with under four anions."], "this_stack": {"electron_barrier_ev": 1.477, "hole_barrier_ev": 3.578, "r2scan_gap_at_one_k_point_ev": 2.294}, "mean_of_all_stacks": {"electron_barrier_ev": 1.662, "hole_barrier_ev": 3.405, "percent_with_a_gap": 100.0}, "partly_crystallised": false, "strongest_bragg_peak_of_the_cations": 0.269, "closest_pair_across_without_hydrogen": {"atoms": "Se–O", "angstrom": 3.06}, "hydrogens_on_no_anion": 0, "oxygens_with_two_or_more_hydrogens": 0, "quench_ps": 14.4, "structure_from_learned_potential": {"lattice_angstrom": [[11.424, 0.0, 0.0], [-5.712, 9.894, 0.0], [0.0, 0.0, 26.64]], "sites_fractional": [["W", 0.1714, 0.672, 0.0697], ["Se", 0.8404, 0.3405, 0.0063], ["Se", 0.839, 0.3404, 0.1311], ["W", 0.3399, 0.0091, 0.0693], ["Se", 0.0068, 0.6736, 0.0064], ["Se", 0.0052, 0.6746, 0.1308], ["W", 0.1723, 0.174, 0.0689], ["Se", 0.8392, 0.8408, 0.0066], ["Se", 0.8398, 0.8411, 0.1318], ["W", 0.3391, 0.5065, 0.0695], ["Se", 0.0054, 0.1736, 0.0067], ["Se", 0.0062, 0.1738, 0.1319], ["W", 0.5085, 0.8416, 0.0701], ["Se", 0.1727, 0.5068, 0.0071], ["Se", 0.1728, 0.5064, 0.1319], ["W", 0.5066, 0.3413, 0.0682], ["Se", 0.1734, 0.0075, 0.0066], ["Se", 0.1715, 0.0076, 0.1311], ["W", 0.6742, 0.6744, 0.0694], ["Se", 0.339, 0.3411, 0.0063], ["Se", 0.3399, 0.3396, 0.1313], ["W", 0.8391, 0.0072, 0.0694], ["Se", 0.507, 0.6744, 0.0081], ["Se", 0.5065, 0.6733, 0.1321], ["W", 0.6736, 0.1736, 0.0685], ["Se", 0.3397, 0.8398, 0.0091], ["Se", 0.3394, 0.8405, 0.1316], ["W", 0.8393, 0.5071, 0.0685], ["Se", 0.5063, 0.1738, 0.0061], ["Se", 0.509, 0.1769, 0.1302], ["W", 0.0056, 0.8411, 0.0687], ["Se", 0.6734, 0.5081, 0.006], ["Se", 0.6728, 0.5064, 0.1311], ["W", 0.0061, 0.3401, 0.0693], ["Se", 0.6726, 0.006, 0.0066], ["Se", 0.6736, 0.0088, 0.1322], ["Al", 0.0346, 0.0532, 0.3809], ["O", 0.7754, 0.3879, 0.287], ["O", 0.0642, 0.4222, 0.4132], ["O", 0.2686, 0.4058, 0.3649], ["Al", 0.7071, 0.841, 0.3236], ["O", 0.8348, 0.6915, 0.2618], ["Al", 0.1485, 0.5921, 0.4323], ["Al", 0.315, 0.8611, 0.6996], ["Al", 0.4335, 0.7862, 0.3189], ["O", 0.0887, 0.0716, 0.5369], ["Er", 0.021, 0.8552, 0.6723], ["Al", 0.8054, 0.7032, 0.5308], ["Al", 0.007, 0.4573, 0.8236], ["Al", 0.3266, 0.7076, 0.8534], ["Al", 0.4942, 0.7825, 0.7683], ["O", 0.2041, 0.1553, 0.3877], ["O", 0.7797, 0.7653, 0.5883], ["O", 0.7035, 0.2899, 0.7665], ["O", 0.3062, 0.0013, 0.4267], ["Al", 0.4057, 0.3607, 0.724], ["O", 0.014, 0.5699, 0.4701], ["Al", 0.329, 0.4233, 0.5035], ["O", 0.1396, 0.6245, 0.8485], ["O", 0.7568, 0.7283, 0.4701], ["O", 0.9774, 0.0167, 0.634], ["Er", 0.8547, 0.3531, 0.4512], ["O", 0.9512, 0.2271, 0.4918], ["Al", 0.7441, 0.911, 0.7218], ["Al", 0.3275, 0.9291, 0.5846], ["O", 0.1135, 0.3944, 0.8067], ["O", 0.6898, 0.9443, 0.4424], ["Er", 0.1694, 0.5341, 0.7243], ["O", 0.5906, 0.1091, 0.8317], ["O", 0.7722, 0.5843, 0.7271], ["O", 0.3325, 0.8299, 0.2831], ["O", 0.7198, 0.7629, 0.3783], ["Al", 0.967, 0.8262, 0.3077], ["Al", 0.6363, 0.0186, 0.3949], ["O", 0.389, 0.7531, 0.7152], ["O", 0.4452, 0.0317, 0.7342], ["O", 0.5853, 0.3375, 0.863], ["O", 0.6792, 0.6173, 0.8329], ["O", 0.3557, 0.6197, 0.798], ["O", 0.165, 0.6924, 0.6763], ["Er", 0.6226, 0.5435, 0.4089], ["O", 0.4088, 0.3991, 0.5581], ["Al", 0.0886, 0.6599, 0.6164], ["Al", 0.2844, 0.4442, 0.8034], ["Al", 0.1127, 0.9266, 0.5424], ["O", 0.3059, 0.7127, 0.4623], ["O", 0.0419, 0.4309, 0.3151], ["Er", 0.4665, 0.7593, 0.6365], ["O", 0.3941, 0.9024, 0.6408], ["O", 0.7947, 0.2181, 0.6106], ["O", 0.6993, 0.5304, 0.5449], ["Al", 0.5511, 0.3715, 0.5417], ["O", 0.0013, 0.8903, 0.3703], ["Al", 0.3442, 0.8616, 0.4204], ["Al", 0.3165, 0.3302, 0.4107], ["O", 0.2133, 0.277, 0.4704], ["O", 0.367, 0.0646, 0.2246], ["O", 0.4945, 0.246, 0.4978], ["O", 0.8601, 0.3709, 0.8557], ["Er", 0.1301, 0.6615, 0.3089], ["Er", 0.0894, 0.1855, 0.7098], ["O", 0.8147, 0.4127, 0.6744], ["O", 0.7785, 0.4946, 0.4238], ["Al", 0.0939, 0.1459, 0.5951], ["Al", 0.4107, 0.0761, 0.4838], ["O", 0.0462, 0.2684, 0.5819], ["Al", 0.1556, 0.445, 0.5877], ["O", 0.3008, 0.5164, 0.6282], ["Er", 0.6037, 0.2759, 0.342], ["Al", 0.6059, 0.1025, 0.7636], ["O", 0.874, 0.9305, 0.2942], ["O", 0.5058, 0.0411, 0.5646], ["O", 0.4337, 0.8512, 0.8143], ["Al", 0.874, 0.1975, 0.5517], ["O", 0.2929, 0.1868, 0.7336], ["O", 0.2253, 0.7335, 0.5707], ["Er", 0.9632, 0.702, 0.4263], ["O", 0.2775, 0.9714, 0.5247], ["O", 0.1927, 0.9101, 0.7203], ["Al", 0.3641, 0.4007, 0.6226], ["O", 0.0021, 0.1739, 0.3495], ["Al", 0.3105, 0.6854, 0.5264], ["Al", 0.6465, 0.2, 0.5778], ["O", 0.3441, 0.8588, 0.8923], ["Al", 0.3074, 0.0514, 0.7574], ["O", 0.2737, 0.399, 0.7376], ["Al", 0.5476, 0.4523, 0.84], ["O", 0.164, 0.9196, 0.6068], ["Er", 0.7241, 0.5216, 0.6352], ["O", 0.6523, 0.9789, 0.7504], ["O", 0.2999, 0.6338, 0.343], ["Al", 0.8173, 0.4528, 0.738], ["O", 0.0204, 0.3284, 0.689], ["O", 0.4728, 0.7648, 0.5531], ["O", 0.1694, 0.7346, 0.3945], ["O", 0.9427, 0.671, 0.6272], ["O", 0.9353, 0.6553, 0.3359], ["O", 0.6883, 0.8817, 0.6572], ["O", 0.4529, 0.2917, 0.3945], ["O", 0.9547, 0.0146, 0.4409], ["Al", 0.9104, 0.3489, 0.6484], ["O", 0.9803, 0.5096, 0.7632], ["O", 0.3643, 0.6181, 0.8977], ["O", 0.6376, 0.484, 0.3319], ["O", 0.4703, 0.8939, 0.3733], ["O", 0.4895, 0.9855, 0.4616], ["O", 0.0324, 0.484, 0.607], ["O", 0.1258, 0.8692, 0.2834], ["O", 0.3078, 0.0279, 0.8207], ["O", 0.0116, 0.5271, 0.2366], ["O", 0.3773, 0.4245, 0.854], ["O", 0.9189, 0.9741, 0.7274], ["Al", 0.7898, 0.5463, 0.3012], ["O", 0.4348, 0.4804, 0.4518], ["Al", 0.3032, 0.9674, 0.278], ["O", 0.6291, 0.7449, 0.7489], ["O", 0.5198, 0.446, 0.7712], ["Al", 0.7853, 0.8667, 0.4329], ["Er", 0.6111, 0.9557, 0.5155], ["Al", 0.8737, 0.0922, 0.3031], ["Al", 0.3299, 0.1173, 0.3807], ["Al", 0.668, 0.6169, 0.7685], ["Al", 0.9149, 0.3671, 0.2697], ["O", 0.6959, 0.1957, 0.3951], ["O", 0.2433, 0.506, 0.5295], ["Al", 0.4207, 0.9848, 0.8435], ["Al", 0.0466, 0.149, 0.484], ["O", 0.3936, 0.0925, 0.3253], ["O", 0.5575, 0.7631, 0.2931], ["Al", 0.0991, 0.3573, 0.3586], ["O", 0.4914, 0.4381, 0.6664], ["O", 0.7402, 0.2188, 0.5215], ["O", 0.224, 0.2418, 0.6373], ["O", 0.9805, 0.7864, 0.5148], ["Al", 0.8077, 0.9209, 0.6085], ["O", 0.8002, 0.0178, 0.5594], ["O", 0.8711, 0.2007, 0.2595], ["O", 0.6, 0.3165, 0.5968], ["Al", 0.6927, 0.2896, 0.8382], ["O", 0.7273, 0.003, 0.3417], ["H", 0.3462, 0.0118, 0.1946], ["H", 0.9811, 0.5557, 0.208], ["H", 0.309, 0.5518, 0.3496], ["H", 0.782, 0.71, 0.2384], ["H", 0.1069, 0.6847, 0.8574], ["H", 0.4049, 0.6556, 0.9297], ["H", 0.3787, 0.4938, 0.8783], ["H", 0.3151, 0.8609, 0.9261]]}, "structure_after_r2scan": {"lattice_angstrom": [[11.424, 0.0, 0.0], [-5.712, 9.894, 0.0], [0.0, 0.0, 26.64]], "sites_fractional": [["W", 0.1764, 0.7209, 0.0696], ["Se", 0.8453, 0.39, 0.0064], ["Se", 0.8442, 0.3888, 0.1316], ["W", 0.3451, 0.0589, 0.0698], ["Se", 0.0117, 0.7234, 0.0067], ["Se", 0.0112, 0.7231, 0.1323], ["W", 0.1781, 0.2232, 0.0693], ["Se", 0.8458, 0.8906, 0.0069], ["Se", 0.8454, 0.8904, 0.1323], ["W", 0.3452, 0.557, 0.0693], ["Se", 0.0115, 0.2232, 0.0066], ["Se", 0.012, 0.2236, 0.1323], ["W", 0.5141, 0.8908, 0.0697], ["Se", 0.1779, 0.5564, 0.0065], ["Se", 0.1789, 0.5556, 0.1323], ["W", 0.5128, 0.3909, 0.0689], ["Se", 0.1785, 0.0569, 0.0066], ["Se", 0.1777, 0.0576, 0.1324], ["W", 0.6792, 0.7231, 0.0695], ["Se", 0.3452, 0.3902, 0.0065], ["Se", 0.3456, 0.3902, 0.1318], ["W", 0.845, 0.0573, 0.0696], ["Se", 0.5134, 0.7244, 0.0072], ["Se", 0.5124, 0.7232, 0.1323], ["W", 0.6779, 0.2228, 0.0689], ["Se", 0.3449, 0.8907, 0.0087], ["Se", 0.3448, 0.888, 0.1312], ["W", 0.8448, 0.5567, 0.0692], ["Se", 0.5115, 0.2234, 0.0062], ["Se", 0.5139, 0.2261, 0.1317], ["W", 0.0124, 0.8906, 0.0695], ["Se", 0.6791, 0.5572, 0.0062], ["Se", 0.6786, 0.5565, 0.1322], ["W", 0.0122, 0.3899, 0.0693], ["Se", 0.6789, 0.0567, 0.0063], ["Se", 0.6788, 0.0576, 0.1325], ["Al", 0.026, 0.0357, 0.3742], ["O", 0.7758, 0.3841, 0.2915], ["O", 0.0701, 0.4199, 0.4152], ["O", 0.2761, 0.405, 0.3647], ["Al", 0.7257, 0.8477, 0.3313], ["O", 0.8359, 0.6974, 0.2742], ["Al", 0.156, 0.5866, 0.4351], ["Al", 0.3004, 0.8353, 0.6975], ["Al", 0.4523, 0.7882, 0.3162], ["O", 0.0874, 0.0621, 0.5333], ["Er", 0.0098, 0.8439, 0.6635], ["Al", 0.808, 0.6976, 0.5345], ["Al", 0.9972, 0.4313, 0.8217], ["Al", 0.3158, 0.6825, 0.8519], ["Al", 0.4847, 0.7602, 0.7667], ["O", 0.1996, 0.1443, 0.3818], ["O", 0.8093, 0.7714, 0.5937], ["O", 0.6917, 0.2633, 0.764], ["O", 0.306, 0.9899, 0.4265], ["Al", 0.3941, 0.3367, 0.7211], ["O", 0.0244, 0.566, 0.4735], ["Al", 0.3306, 0.4128, 0.5014], ["O", 0.1286, 0.5978, 0.8476], ["O", 0.74, 0.725, 0.4793], ["O", 0.9784, 0.0198, 0.6328], ["Er", 0.8615, 0.3504, 0.4522], ["O", 0.9505, 0.2173, 0.4887], ["Al", 0.7337, 0.8895, 0.7197], ["Al", 0.3236, 0.9172, 0.5833], ["O", 0.1067, 0.3735, 0.804], ["O", 0.6903, 0.9402, 0.4456], ["Er", 0.1611, 0.5096, 0.7239], ["O", 0.5733, 0.0831, 0.8293], ["O", 0.7565, 0.553, 0.7255], ["O", 0.3497, 0.83, 0.2802], ["O", 0.7326, 0.7605, 0.3843], ["Al", 0.9859, 0.8131, 0.3153], ["Al", 0.635, 0.0175, 0.3999], ["O", 0.38, 0.732, 0.7139], ["O", 0.4292, 0.0053, 0.7324], ["O", 0.5766, 0.3152, 0.8604], ["O", 0.6665, 0.5931, 0.8301], ["O", 0.3478, 0.5962, 0.796], ["O", 0.1606, 0.6639, 0.6747], ["Er", 0.6327, 0.5456, 0.4145], ["O", 0.4093, 0.3906, 0.5569], ["Al", 0.0832, 0.6386, 0.6158], ["Al", 0.2768, 0.4206, 0.801], ["Al", 0.113, 0.9186, 0.5384], ["O", 0.3155, 0.7106, 0.4636], ["O", 0.0515, 0.4353, 0.3167], ["Er", 0.4582, 0.7444, 0.6367], ["O", 0.384, 0.8836, 0.6395], ["O", 0.7921, 0.1999, 0.6085], ["O", 0.698, 0.5265, 0.5505], ["Al", 0.5532, 0.3648, 0.5431], ["O", 0.0239, 0.8781, 0.3764], ["Al", 0.3493, 0.8544, 0.4195], ["Al", 0.3183, 0.3193, 0.408], ["O", 0.2153, 0.2674, 0.4675], ["O", 0.3712, 0.0741, 0.2277], ["O", 0.4962, 0.2383, 0.4995], ["O", 0.848, 0.3413, 0.8524], ["Er", 0.1474, 0.6599, 0.3086], ["Er", 0.0813, 0.1645, 0.7047], ["O", 0.8118, 0.3929, 0.6728], ["O", 0.7886, 0.5003, 0.431], ["Al", 0.0966, 0.1381, 0.5914], ["Al", 0.4134, 0.0707, 0.4822], ["O", 0.0451, 0.2565, 0.5783], ["Al", 0.1535, 0.4318, 0.5853], ["O", 0.2987, 0.5057, 0.6261], ["Er", 0.602, 0.2695, 0.3452], ["Al", 0.5904, 0.0763, 0.7616], ["O", 0.9059, 0.952, 0.3124], ["O", 0.5041, 0.0285, 0.5642], ["O", 0.42, 0.8257, 0.8125], ["Al", 0.8721, 0.1845, 0.5482], ["O", 0.2783, 0.1621, 0.7299], ["O", 0.2193, 0.7199, 0.57], ["Er", 0.9765, 0.6967, 0.4284], ["O", 0.2789, 0.9606, 0.5227], ["O", 0.1761, 0.8853, 0.7144], ["Al", 0.3638, 0.3916, 0.621], ["O", 0.0049, 0.1823, 0.3562], ["Al", 0.3093, 0.6742, 0.5272], ["Al", 0.6456, 0.1884, 0.5761], ["O", 0.3308, 0.8331, 0.8907], ["Al", 0.2889, 0.0239, 0.7536], ["O", 0.2638, 0.3769, 0.7346], ["Al", 0.536, 0.4284, 0.8382], ["O", 0.1594, 0.9135, 0.6035], ["Er", 0.7226, 0.5022, 0.6371], ["O", 0.6384, 0.9531, 0.7494], ["O", 0.3169, 0.6307, 0.3343], ["Al", 0.8085, 0.4272, 0.7367], ["O", 0.0186, 0.3116, 0.6866], ["O", 0.4701, 0.7551, 0.5547], ["O", 0.1789, 0.7231, 0.3941], ["O", 0.9402, 0.6523, 0.6275], ["O", 0.9488, 0.6434, 0.3394], ["O", 0.6788, 0.8671, 0.6546], ["O", 0.449, 0.2743, 0.3955], ["O", 0.954, 0.0043, 0.4376], ["Al", 0.9078, 0.3308, 0.646], ["O", 0.972, 0.4846, 0.7613], ["O", 0.3586, 0.5958, 0.8957], ["O", 0.6446, 0.4803, 0.3401], ["O", 0.4759, 0.8856, 0.3734], ["O", 0.4989, 0.9866, 0.4594], ["O", 0.026, 0.4649, 0.6038], ["O", 0.1385, 0.8591, 0.2858], ["O", 0.2887, 0.9976, 0.8169], ["O", 0.012, 0.5319, 0.2401], ["O", 0.366, 0.3991, 0.8526], ["O", 0.9089, 0.9559, 0.7226], ["Al", 0.795, 0.542, 0.3082], ["O", 0.4393, 0.4704, 0.451], ["Al", 0.3155, 0.9641, 0.2776], ["O", 0.6189, 0.7212, 0.7456], ["O", 0.5041, 0.4199, 0.7697], ["Al", 0.7855, 0.8623, 0.4395], ["Er", 0.6041, 0.9416, 0.5163], ["Al", 0.878, 0.105, 0.3109], ["Al", 0.3234, 0.1018, 0.3793], ["Al", 0.6542, 0.5906, 0.7658], ["Al", 0.919, 0.371, 0.2733], ["O", 0.6989, 0.1976, 0.3975], ["O", 0.2433, 0.495, 0.5275], ["Al", 0.4031, 0.9578, 0.841], ["Al", 0.0471, 0.1408, 0.4791], ["O", 0.4021, 0.0839, 0.3266], ["O", 0.5864, 0.7728, 0.2946], ["Al", 0.1076, 0.3601, 0.3604], ["O", 0.4876, 0.4228, 0.6655], ["O", 0.7412, 0.2126, 0.5199], ["O", 0.2241, 0.232, 0.6346], ["O", 0.9792, 0.7772, 0.5114], ["Al", 0.8073, 0.9177, 0.6086], ["O", 0.7949, 0.0036, 0.5565], ["O", 0.8742, 0.2039, 0.264], ["O", 0.6019, 0.3053, 0.5971], ["Al", 0.6803, 0.2629, 0.8358], ["O", 0.7315, 0.0046, 0.3472], ["H", 0.3529, 0.0339, 0.1951], ["H", 0.977, 0.5615, 0.2132], ["H", 0.3226, 0.5494, 0.345], ["H", 0.7814, 0.716, 0.2517], ["H", 0.0952, 0.6556, 0.8593], ["H", 0.3856, 0.6289, 0.9293], ["H", 0.3665, 0.4666, 0.8775], ["H", 0.3033, 0.8385, 0.9244]]}, "definitions": "The barrier for holes is the channel's valence edge less the insulator's, and that for electrons is the insulator's conduction edge less the channel's. By our own rule, the glass's valence edge passes over one filled level for every 20 anions, which in oxides usually puts it 0.2 to 0.7 eV under the highest, and with nitrogen can put it further. Its conduction edge passes over up to as many empty levels that are spread over fewer than ten atoms.", "run_times": ["r²SCAN and HSE06 on the channel in our DFT code, 2 runs (3 to 12 atoms): 24 to 45 s each on 16 vCPUs (AMD EPYC, Intel Xeon).", "melt, quench and vibrations of the glass with PET-MAD, 6 runs (115 atoms): 2,138 to 3,420 s each on 4 vCPUs (AMD EPYC).", "r²SCAN relaxation of the glass in our DFT code, 6 runs (115 atoms): 118 to 234 s each on 16 vCPUs (AMD EPYC, Intel Xeon).", "levels of the glass in our DFT code, once with HSE06 and twice with dielectric-dependent PBE0, 6 runs (115 atoms): 159 to 412 s each on 16 vCPUs (AMD EPYC, Intel Xeon).", "melt and quench of the film with PET-MAD, 16 runs (152 atoms): 2,171 to 4,158 s each on 4 vCPUs (AMD EPYC).", "relaxation of the sheet on the film with PET-MAD and D3, 16 runs (188 atoms): 579 to 1,018 s each on 4 vCPUs (AMD EPYC).", "r²SCAN+rVV10 relaxation of the stack in our DFT code, 16 runs (188 atoms): 88 to 176 s each on 16 vCPUs (AMD EPYC, Intel Xeon)."]}